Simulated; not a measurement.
{"formula": "Pt2CoGa", "space_group": "I4/mmm", "property": "orbital make-up of the electronic states", "method": {"name": "r²SCAN, with Löwdin's projections of the states", "program": "our DFT code", "known_error": "In our tests on 61 crystals, our DFT code and VASP agreed within 0.05 eV on a centre and 1 point on a share nine times in ten, but another choice of orbitals often changes a share by 10 to 60% of itself, and typically moves a centre by 0.1 eV, or by 0.3 for an early metal's d and 0.7 for a metal's p."}, "notes": ["Our DFT code projects the states on free atoms' orbitals, made orthogonal by Löwdin's method, and our own script averages over energy, so counts and shares are approximate.", "A shell's centre is the mean energy of the middle 80% of its filled states, over all its element's atoms, and its marks are the means around their 10% and 90% points. Its count includes its share of the bonds, so a formally empty shell has one too.", "Energies are from the Fermi level, and states are counted down to −12 eV, or −17 for Ga 4s and Ga 4p. A shell may have gaps between its marks, so its centre is a mean and needn't be a level. Weight in a distant band can pull a mark far out, and the centre too.", "Densities of states are of both spins, and are converged to about 5%, except beside narrow peaks and in dips. Those at the Fermi level are averaged over about 0.1 eV, so beside a steep edge they take in its tail.", "The rest of the states lies in shells that aren't named, such as most elements' outer s, or in no orbital, as between the atoms. Most metals' empty p shells aren't projected on, so their neighbours' counts and shares take in part of that weight.", "These states are calculated without spin–orbit coupling, which would split Pt 5d.", "The remaining notes are on the crystal's structure and ground state.", "r²SCAN puts the magnetic metals Cr, Fe and Co too low in energy beside many of their compounds, so one that has been made can seem unstable, most of all where that element is among its competing phases.", "r²SCAN can give a metal moments that are too large, or that the real one lacks, and can choose the wrong order."], "structure": {"cell": {"a": 3.925, "c": 7.243}, "sites": [["Pt", "4d", 0, 0.5, 0.25], ["Co", "2a", 0, 0, 0], ["Ga", "2b", 0, 0, 0.5]], "relaxed_in": "r²SCAN", "starting_structure": "a calculated one from the Alexandria database"}, "values": {"filled_shells": {"Pt 5d": {"electrons_per_atom": 9.0, "centre_eV": -3.89, "lower_mark_eV": -6.2, "upper_mark_eV": -1.7}, "Co 3d": {"electrons_per_atom": 7.7, "centre_eV": -2.39, "lower_mark_eV": -4.9, "upper_mark_eV": -0.7}, "Ga 4s": {"electrons_per_atom": 1.2, "centre_eV": -7.68, "lower_mark_eV": -10.0, "upper_mark_eV": -1.8}, "Ga 4p": {"electrons_per_atom": 2.4, "centre_eV": -4.68, "lower_mark_eV": -7.7, "upper_mark_eV": -1.0}}, "states_at_the_fermi_level_per_eV_per_atom": 0.25, "mean_states_per_eV_per_atom_in_ranges_from_the_fermi_level": {"−1.5 to 0 eV": 0.75, "−0.3 to 0 eV": 0.36, "0 to 0.3 eV": 0.19, "0 to 1.5 eV": 0.53}, "shares_at_the_fermi_level_percent": {"Co 3d": 34, "Pt 5d": 31, "Ga 4p": 17, "Ga 4s": 3, "the rest": 14}, "states_at_the_fermi_level_per_eV_per_atom_of_its_element": {"Pt 5d": 0.15, "Co 3d": 0.34, "Ga 4s": 0.033, "Ga 4p": 0.17}}, "ground_state": {"method": "r²SCAN", "program": "our DFT code", "energy_above_hull_meV_per_atom": 2, "magnetic_order": "ferromagnetic"}, "notes_on_the_results": {"notes": ["Within 1.5 eV of the Fermi level the density of states, per eV and atom and averaged over about 0.1 eV, is highest (1.38) at −0.85 eV. Within 1.5 eV of the Fermi level it is lowest (0.17) at +0.25 eV."]}, "run_times": {"this_property": ["Our DFT code, r²SCAN single point with density of states (4 atoms, 10×10×10 k-mesh, 19×19×19 k-mesh for the density of states, spin-polarised): 21 s on 16 vCPUs (AMD EPYC)."]}}